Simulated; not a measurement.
{"formula": "Sc5ZrIn3", "space_group": "P6_3/mcm", "property": "electric field gradients and quadrupole couplings", "method": {"name": "r²SCAN", "program": "dft", "known_error": "In our tests on 74 crystals, none a known magnet or with a U, 83 quadrupole couplings lay typically 10% from the measured ones, but small ones can be far off, and in four salts with nearly degenerate d orbitals Fe's Mössbauer splittings were mostly 1.6 to 3 times too large."}, "notes": ["The gradients are for atoms at rest. Vzz is the tensor's principal value of largest size. A coupling is the size of eQVzz/h, for the isotope's tabulated quadrupole moment Q (Stone, IAEA, INDC(NDS)-0833, 2021). A site's number counts its element's sites in the structure's order.", "Spin–orbit coupling is left out, which can move the gradients at and beside In. In our tests it moved some heavy elements' by next to nothing, and Bi's in Bi₂Se₃ by over half.", "The remaining notes are on the crystal's structure and ground state.", "r²SCAN can give a metal moments that are too large, or that the real one lacks, and can choose the wrong order."], "caution": "Some of these results are doubtful; see the notes after them.", "values": {"sites": {"Sc1": {"Vzz_1e21_V_per_m2": -1.23, "asymmetry": 0.0, "isotope": "45Sc", "quadrupole_coupling_size_MHz": 6.55, "highest_NQR_line_MHz": 1.4}, "Sc2": {"Vzz_1e21_V_per_m2": 1.5, "asymmetry": 0.36, "isotope": "45Sc", "quadrupole_coupling_size_MHz": 7.98, "highest_NQR_line_MHz": 1.69}, "Zr": {"Vzz_1e21_V_per_m2": -3.89, "asymmetry": 0.0, "isotope": "91Zr", "quadrupole_coupling_size_MHz": 16.6, "highest_NQR_line_MHz": 4.97}, "In": {"Vzz_1e21_V_per_m2": 3.71, "asymmetry": 0.5, "Vzz_axis": "along c (towards a neighbouring Sc)", "isotope": "115In", "quadrupole_coupling_size_MHz": 69.3, "highest_NQR_line_MHz": 11.3}}}, "structure": {"cell": {"a": 8.717, "c": 6.265}, "sites": [["Sc", "4d", "1/3", "2/3", 0], ["Sc", "6g", 0.323, 0, 0.25], ["Zr", "2b", 0, 0, 0], ["In", "6g", 0.6588, 0, 0.25]], "relaxed_in": "r²SCAN", "starting_structure": "a calculated one from the Alexandria database"}, "ground_state": {"method": "r²SCAN", "program": "dft", "energy_above_hull_meV_per_atom": 0, "magnetic_order": "ferrimagnetic"}, "notes_on_the_results": {"notes": ["By Löwdin's projections, In's p orbital along the axis of Vzz holds 0.94 electrons, and the two across it 1.01 each on average. These counts move charge from anions to cations, so they compare only between sites with like neighbours, and to about 0.03 electron. In our tests an imbalance of under 0.2 electron followed the gradient poorly.", "At Sc1, Sc2 and Zr, a coarser mesh of k-points may change the gradient by up to a quarter, or by 0.04 × 10²¹ V/m² where it is small.", "The gradients are those of the magnetic state, whose order, uneven filling of the orbitals or slight distortion can give a site a gradient or an asymmetry that the structure's symmetry forbids. Where it makes a site's atoms differ, the largest is given. Vzz runs from −1.23 to −1.16 at Sc1 and from −3.89 to −3.58 at Zr. An NQR line leaves out the hyperfine field of that order, which would split it."]}, "run_times": {"this_property": ["r²SCAN single point with electric field gradients, 2 runs (18 atoms, spin-polarised): 60 s (288 k-points) and 1.8 min (640 k-points) on 16 vCPUs (AMD EPYC).", "r²SCAN single point (18 atoms, 288 k-points, spin-polarised): 73 s on 16 vCPUs (AMD EPYC).", "Together these used 64 vCPU-minutes."]}}